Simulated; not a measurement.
{"formula": "PuI3", "space_group": "Cmcm", "property": "a calculation that gave no result", "of": {"calculation": "the dielectric response"}, "method": {"name": "the dielectric response, for the crystal as relaxed in r²SCAN+rVV10", "program": "dft"}, "notes": ["Perturbation theory here doesn't take r²SCAN+rVV10 with spin. So this calculation moves atoms for the vibrations and the Born charges, and takes the electronic permittivity from HSE06, or failing that from PBEsol. It also repeats the whole in PBEsol, for comparison.", "The remaining notes are on the crystal's structure and ground state.", "A partly filled 5f shell has several states in r²SCAN, and a calculation can end in one that is up to 0.1 eV per atom above the lowest, with another gap and another ranking of the magnetic orders.", "r²SCAN puts the filled 5f levels of plutonium too high and the empty ones too low, so the real gap may be much wider than r²SCAN's, as it was by 1.5 to 2 eV in our tests of three dioxides.", "r²SCAN+rVV10 can choose the wrong magnetic order, or give one to a crystal that really has none."], "caution": "The crystal's structure or ground state is in some doubt; see the notes after the results.", "structure": {"cell": {"a": 4.278, "b": 14.075, "c": 9.952}, "sites": [["Pu", "4c", 0, 0.2403, 0.25], ["I", "4c", 0, 0.5793, 0.25], ["I", "8f", 0, 0.1463, 0.567]], "relaxed_in": "r²SCAN+rVV10", "starting_structure": "a calculated one from the Materials Project"}, "ground_state": {"method": "r²SCAN+rVV10", "program": "dft", "energy_above_hull_meV_per_atom": 0, "magnetic_order": "ferromagnetic", "kind_of_order_is_decided_in_this_method": false}, "notes_on_the_results": {"notes": ["The electrons settled in another state.", "The remaining notes are on the crystal's structure and ground state.", "The ground state's moments on plutonium are the spins alone, without the orbital moments that spin–orbit coupling brings. The real moments on plutonium, and their order, may be quite different, or they may vanish.", "The magnetic order is undecided, since an order that lay near or below parallel spins in rougher runs has no final run on this structure.", "A distortion to a lower symmetry strains the crystal by up to 0.5% and shifts atoms by up to 0.02 Å, which is averaged out in the structure that is given."]}, "run_times": {"this_calculation": ["r²SCAN+rVV10 single point with Berry-phase polarisation (8 atoms, 324 k-points, spin-polarised): 4.7 min on 16 vCPUs (Intel Xeon)."]}}